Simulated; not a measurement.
{"property": "migration barrier of a dopant or an impurity", "host": "Rh", "host_structure": "fcc", "guest": "V", "defect": "V on a site of Rh, paired with a vacancy of Rh", "definition": "The highest point of the lowest path that was found on which the guest can travel without end in at least one direction, counted from the defect's lowest form (a form is a relaxed local minimum). As for diffusion in equilibrium, the path needn't pass through that form, though a guest that starts there has to get out of it first. Only paths on which the vacancy stays within 3.9 Å of the guest's site count, so the path has any way that the vacancy needs round the guest as well as their exchange. It leaves out the energy to form the vacancy.", "method": "Plane-wave PAW DFT in our DFT code, on the host's r²SCAN lattice, with the supercell fixed and all atoms free. Forms were relaxed from many starts and joined by climbing-image elastic bands, in r²SCAN at 420 eV, in 108 sites with 2×2×2 k-points. In all it took 8 relaxations and 9 bands in r²SCAN. r²SCAN's barrier is from single points on the deciding structures, at 520 eV with 4×4×4 k-points. The moments were free, from one start in which none was reversed. There is no zero-point, thermal, spin–orbit or added dispersion term.", "known_errors": "r²SCAN missed 10 measured activation energies of solutes in Cu and Al by 0.23 eV on average (at worst 0.56 too low). No other host was checked. The search can miss a lower form or path. A second one, with other random starts and twice the effort, moved 3 of 97 barriers by over 0.1 eV. VASP, on the same structures, came within 0.02 eV of 18 r²SCAN barriers of closed-shell defects in hosts with a gap, on average, and 0.11 at worst.", "migration_barrier_eV": {"r2SCAN": 1.59}, "r2SCAN_barrier_is_for_travel": "in all three dimensions", "highest_hop_in_which_the_guest_moves": {"top_over_the_lowest_form_eV": {"r2SCAN": 1.44}, "top_over_its_own_lower_end_in_r2SCAN_as_relaxed_eV": 1.42}, "diffusion_by_thermal_vacancies": {"about": "The activation energy is the formation energy, less the binding (positive if they attract), plus the migration barrier, all in r²SCAN.", "r2SCAN_vacancy_formation_eV": 1.81, "r2SCAN_binding_of_the_lowest_pair_eV": -0.1, "r2SCAN_activation_energy_eV": 3.5}, "directions": {"about": "These are r²SCAN's as relaxed, and those by extent count from form A. Directions and planes are in the conventional cell, and stand for their equivalents, which together may span more dimensions than one path does. All but the lowest had a lighter search, and so are upper bounds.", "r2SCAN_barriers_by_extent_of_travel_eV": {"in all three dimensions": 1.52}}, "path": {"about": "Structures and energies here are r²SCAN's as relaxed, before the final single points, and energies count from form A. A letter stands for all of a form's copies by symmetry, and a hop may be taken either way. Up to five of the lowest forms are listed, with those on the path. Other atoms than those named may lie well off their sites.", "forms": {"A": {"r2SCAN_energy_eV": 0.0, "is": "V on a site of Rh, with a site of Rh empty 3.8 Å from its own. Nearest to the guest are 12 Rh at 2.64 to 2.67 Å."}, "B": {"r2SCAN_energy_eV": 0.03, "is": "V on a site of Rh, with a site of Rh empty 2.7 Å from its own. Nearest to the guest are 11 Rh at 2.61 to 2.67 Å."}}, "hops": [{"hop": 1, "between": ["B", "B"], "largest_moves": "Rh by 2.5 Å", "r2SCAN_energies_along_it_eV": [0.03, 0.43, 1.21, 1.52, 1.14, 0.4, 0.03], "is_the_highest": true}, {"hop": 2, "between": ["B", "B"], "largest_moves": "V by 2.6 Å", "r2SCAN_energies_along_it_eV": [0.03, 0.3, 1.09, 1.46, 1.09, 0.3, 0.03]}], "a_sequence_of_hops_that_repeats": [1, 2], "at_the_highest_saddle": "Nearest to the guest are 1 Rh at 2.29 Å and 10 Rh at 2.52 to 2.84 Å.", "r2SCAN_top_of_the_lowest_path_found_that_passes_through_A_as_relaxed_eV": 1.86}, "r2SCAN_as_relaxed_by_sites_in_the_supercell_eV": {"108": 1.52}, "structures": {"about": "The cells are the host's r²SCAN ones. The atoms are those within 4.5 Å of the guest, in Å from it, as r²SCAN relaxed them. The saddle needn't lie beside the lowest form.", "space_group": "Fm-3m (225)", "conventional_cell_ang": [[3.8, 0.0, 0.0], [0.0, 3.8, 0.0], [0.0, 0.0, 3.8]], "supercell_ang": [[0.0, 0.0, 11.4], [11.4, 0.0, 0.0], [0.0, 11.4, 0.0]], "lowest_form": ["V 0.00 0.00 0.00", "Rh 0.01 1.87 -1.87", "Rh 0.01 -1.87 -1.87", "Rh 0.01 -1.87 1.87", "Rh 0.01 1.87 1.87", "Rh -1.88 1.86 0.00", "Rh -1.89 0.00 -1.86", "Rh -1.89 0.00 1.86", "Rh -1.89 -1.86 0.00", "Rh 1.90 0.00 -1.88", "Rh 1.90 -1.88 0.00", "Rh 1.90 0.00 1.88", "Rh 1.90 1.88 0.00", "Rh 0.01 0.00 -3.79", "Rh 0.01 -3.79 0.00", "Rh 0.01 0.00 3.79", "Rh 0.01 3.79 0.00", "Rh 3.83 0.00 0.00"], "highest_saddle": ["V 0.00 0.00 0.00", "Rh 1.93 0.87 0.87", "Rh -1.70 0.05 -1.85", "Rh -1.70 -1.85 0.05", "Rh -1.69 1.94 0.04", "Rh -1.69 0.04 1.94", "Rh 0.19 -1.82 -1.82", "Rh 0.23 1.93 -1.79", "Rh 0.23 -1.79 1.93", "Rh 2.09 0.09 -1.78", "Rh 2.09 -1.78 0.09", "Rh 0.07 2.01 2.01", "Rh -3.61 0.05 0.05", "Rh 0.20 0.05 -3.74", "Rh 0.20 -3.74 0.05", "Rh 0.21 3.83 0.05", "Rh 0.21 0.05 3.83", "Rh 4.12 0.02 0.02", "Rh -3.61 -1.86 -1.86"]}, "warnings_in_any_run_including_those_set_aside": {"cutoff_below_recommended": "The cutoff of 420 eV is below the recommended 500 eV.", "lost_moment": "An atom or the cell lost its initial magnetic moment."}, "run_times": ["a stretch of the search, which is many r²SCAN relaxations and elastic bands, in our DFT code, 2 runs (107 atoms): 4,301 to 7,121 s each on 32 vCPUs (AMD EPYC).", "r²SCAN single point, at the higher cutoff and on the finer mesh, in our DFT code, 4 runs (107 atoms): 188 to 1,097 s each on 16 vCPUs (AMD EPYC).", "r²SCAN single point, at the higher cutoff and on the finer mesh, in our DFT code, 5 runs (107 atoms): 601 to 1,032 s each on 32 vCPUs (AMD EPYC, Intel Xeon).", "r²SCAN relaxation and single point of a cell without the pair, in our DFT code, 3 runs (107 to 108 atoms): 448 to 1,117 s each on 16 vCPUs (AMD EPYC).", "r²SCAN relaxation and single point of a cell without the pair, in our DFT code (108 atoms): 658 s on 32 vCPUs (AMD EPYC)."]}